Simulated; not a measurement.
{"formula": "Pb2O(SO4)", "space_group": "C2/m", "property": "dielectric response", "method": {"name": "r²SCAN perturbation theory, at 0 K", "program": "dft", "known_error": "In our tests of r²SCAN on salts of Pb or Bi, without spin–orbit coupling, the static permittivity was typically 17% from the measured one and up to 68% (12 crystals), and no electronic permittivity under 10 was compared with a measurement."}, "notes": ["The indices and the reflectance, at normal incidence, hold well below the gap and above the vibrations, and the polarisability is by Clausius and Mossotti's relation. A single permittivity is a mean over directions, and the single index and the reflectance follow from the mean electronic permittivity. The principal indices are listed lowest first, and the birefringence is their spread.", "Tensors have x along a and y in the plane of a and b, and a Born tensor is that of the atom at its site's listed position, with a row for each direction of the field. An element's sites are numbered in the structure's order.", "The listed frequencies are harmonic, at Γ and transverse, with each degenerate set given once. Stability away from Γ wasn't calculated.", "The remaining notes are on the crystal's structure and ground state.", "The gap in r²SCAN is typically 20 to 30% too narrow, by our tests.", "With spin–orbit coupling a gap in r²SCAN is usually too narrow, so it needn't be nearer the real one than the gap without."], "values": {"static_permittivity": 24.7, "electronic_permittivity": 3.81, "ionic_permittivity": 20.9, "refractive_index": 1.95, "principal_refractive_indices": [1.899, 1.951, 2.003], "birefringence": 0.104, "reflectance_below_the_gap": 0.104, "electronic_polarisability_Å3_per_formula_unit": 14.5, "static_permittivity_tensor": [[16.7, 0, -3.9], [0, 41.3, 0], [-3.9, 0, 16.1]], "electronic_permittivity_tensor": [[3.73, 0, -0.19], [0, 3.81, 0], [-0.19, 0, 3.89]], "born_charges_e": [{"site": "Pb1", "mean": 3.1, "tensor": [[2.75, 0, -0.46], [0, 3.41, 0], [-0.5, 0, 3.14]]}, {"site": "Pb2", "mean": 3.06, "tensor": [[3.33, 0, -0.05], [0, 3.09, 0], [-0.09, 0, 2.75]]}, {"site": "S", "mean": 4.15, "tensor": [[4.14, 0, -0.23], [0, 3.52, 0], [0.35, 0, 4.8]]}, {"site": "O1", "mean": -2.53, "tensor": [[-2.01, 0, -0.02], [0, -3.11, 0], [-0.04, 0, -2.48]]}, {"site": "O2", "mean": -2.0, "tensor": [[-3.39, 0, -0.52], [0, -1.39, 0], [-0.62, 0, -1.22]]}, {"site": "O3", "mean": -1.95, "tensor": [[-1.13, 0, 0.18], [0, -1.28, 0], [0.13, 0, -3.46]]}, {"site": "O4", "mean": -1.91, "tensor": [[-1.85, -0.64, 0.55], [-0.5, -2.12, 0.26], [0.39, 0.41, -1.77]]}], "infrared_active_frequencies_cm-1": [49, 68, 73, 91, 93, 104, 106, 124, 129, 316, 357, 407, 422, 455, 584, 588, 598, 974, 1057, 1063, 1091], "permittivity_that_each_adds": [11.2, 0.38, 0.56, 0.27, 2.01, 0.0, 3.68, 0.01, 0.62, 0.85, 0.3, 0.42, 0.0, 0.02, 0.04, 0.04, 0.03, 0.0, 0.18, 0.11, 0.17], "other_optical_frequencies_cm-1": [36, 56, 59, 68, 83, 90, 95, 105, 110, 112, 129, 151, 296, 347, 420, 436, 488, 586, 592, 610, 975, 1058, 1068, 1075], "highest_polar_longitudinal_frequency_cm-1": 1167}, "measured": ["Measured: refractive index 2.036 (visible-light mineral optics).", "Measured: refractive index 2.007 (lanarkite, at 589 nm)."], "structure": {"cell": {"a": 13.809, "b": 5.704, "c": 7.077, "beta": 115.48}, "sites": [["Pb", "4i", 0.0265, 0, 0.2723], ["Pb", "4i", 0.3538, 0, 0.8957], ["S", "4i", 0.3315, 0, 0.3418], ["O", "4g", 0, 0.2471, 0], ["O", "4i", 0.2146, 0, 0.2871], ["O", "4i", 0.3946, 0, 0.5722], ["O", "8j", 0.1429, 0.2882, 0.7504]], "relaxed_in": "r²SCAN", "starting_structure": "a measured one from the Crystallography Open Database"}, "ground_state": {"method": "r²SCAN", "program": "dft", "energy_above_hull_meV_per_atom": 0, "magnetic_order": "none"}, "notes_on_the_results": {"notes": ["Of the 20.9 that the ions add to the mean permittivity, 11.2 comes from the vibration at 49 cm⁻¹ (kinetic energy 60% O, 22% S and 17% Pb), 3.68 from that at 106 cm⁻¹ (52% O, 28% Pb and 21% S) and 2.01 from that at 93 cm⁻¹ (60% O, 22% Pb and 17% S). The polar vibrations' mean frequency, weighted by what each adds and taken over inverse squares, is 62 cm⁻¹.", "The lowest optical vibration's kinetic energy is 88% Pb and 10% O, and the highest one's 55% O and 45% S.", "The structure's symmetry forbids piezoelectricity."]}, "run_times": {"this_property": ["r²SCAN DFPT Γ-point phonons, permittivity and Born charges with their ground state (16 atoms, 48 k-points, further k-points of its own for the field's response): 25 s on 16 vCPUs (AMD EPYC)."]}}